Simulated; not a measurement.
{"formula": "C2H12N6O6S2Zn", "space_group": "Fdd2", "property": "surface energy and band edges", "of": {"face": "(1 1 1)", "terminations": ["H, with H at 0.18 Å, H at 0.34 Å and HN at 0.88 Å beneath it as cut", "O, with Zn at 0.21 Å beneath it as cut"]}, "method": {"name": "r²SCAN+rVV10 on a slab", "program": "dft"}, "notes": ["The cut breaks 1.3 Zn–O (1.95 Å) bonds per nm², besides 7.7 H···O (1.87 to 2.01 Å) hydrogen bonds, for the two new faces together.", "The slab's two sides differ, so its energy and stress are their means, and any pair of numbers is in the order of the terminations.", "The slab is bare and stoichiometric. A learned potential (PET-OMat) chose its cut.", "The remaining notes are on the crystal's structure and ground state.", "The gap in r²SCAN+rVV10 is typically 20 to 30% too narrow, by our tests."], "caution": "Some of these results are doubtful; see the notes after them.", "structure": {"cell": {"a": 11.853, "b": 14.313, "c": 14.194}, "sites": [["Zn", "8a", 0, 0, 0.0019], ["C", "16b", 0.118, 0.1147, 0.5629], ["O", "16b", 0.0379, 0.0932, 0.0964], ["O", "16b", 0.0998, 0.2247, 0.0009], ["O", "16b", 0.1195, 0.2272, 0.1717], ["N", "16b", 0.0405, 0.1144, 0.6307], ["N", "16b", 0.0554, 0.2966, 0.8103], ["N", "16b", 0.1195, 0.1822, 0.4987], ["H", "16b", 0.0156, 0.3325, 0.1366], ["H", "16b", -0.0013, 0.2928, 0.7569], ["H", "16b", 0.0511, 0.0695, 0.6851], ["H", "16b", 0.0608, 0.2444, 0.858], ["H", "16b", 0.0531, 0.227, 0.4962], ["H", "16b", 0.076, 0.4277, 0.6938], ["S", "16b", 0.115, 0.4142, 0.332]], "relaxed_in": "r²SCAN+rVV10", "starting_structure": "a measured one from the Crystallography Open Database", "slab": {"atoms": 174, "thickness_A": 23.0, "surface_cell": {"a": 9.25, "b": 9.29, "gamma": 114.1}}}, "values": {"mean_surface_energy_J_per_m2": null, "ionisation_energy_eV": null, "electron_affinity_eV": null}, "ground_state": {"method": "r²SCAN+rVV10", "program": "dft", "energy_above_hull_meV_per_atom": 83, "magnetic_order": "none"}, "notes_on_the_results": {"notes": ["As cut, the slab has an electric field inside, from a polar cut or from charge that passes between its sides, and it wasn't relaxed. Another termination of this face needn't have one. Such a field tilts a slab's levels, and makes its energy depend on its thickness. So its figures are unreliable, and none is given as a value."], "on_the_method": {"known_error": "None applies, since it gives no value."}}, "run_times": {"this_property": ["The learned potential PET-OMat, first guess at the structure, which DFT may not use (58 atoms): 21 s on 4 vCPUs (AMD EPYC).", "The learned potential PET-OMat, screening and relaxations of candidate slabs, 6 runs: from 6 s (at most 128 atoms) to 17 min (at most 200 atoms, 6 faces) on 16 vCPUs (AMD EPYC), summing to 54 min.", "r²SCAN+rVV10 relaxation in a fixed cell, 5 runs (4 k-points, cell with vacuum): from 76 s (116 atoms, 9 steps) to 7.6 min (116 atoms, 21 steps) on 16 vCPUs, summing to 21 min.", "r²SCAN+rVV10 single point, 18 runs: from 13 s (58 atoms, 20 k-points) to 17 min (174 atoms, 36 k-points, cell with vacuum) on 16 vCPUs, summing to 53 min.", "r²SCAN+rVV10 single point with band energies, 3 runs: from 20 s (58 atoms, 16 k-points, bands at 1 k-point) to 5.2 min (174 atoms, 9 k-points, bands at 14 k-points, cell with vacuum) on 16 vCPUs (Intel Xeon), summing to 7.5 min.", "r²SCAN+rVV10 single point with band energies (58 atoms, 2×2×2 k-mesh, bands at 1 k-point): 22 s on 4 vCPUs (Intel Xeon).", "HSE06 single point with band energies (58 atoms, 2×2×2 k-mesh, bands at 1 k-point): 42 s on 16 vCPUs (AMD EPYC).", "HSE06 single point (116 atoms, 4 k-points, cell with vacuum): 85 s on 16 vCPUs (AMD EPYC).", "Together these used 37 vCPU-hours.", "These runs were for 6 cuts of its faces together."]}}